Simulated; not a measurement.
{"formula": "LaCuS2", "space_group": "P2_1/c", "property": "band gap under pressure", "method": {"name": "r²SCAN, from cells of slightly less and more volume with the shape and atoms relaxed, at 0 K", "program": "dft", "known_error": "In our tests of r²SCAN on nine mostly stiff crystals without moments, the gap's dE/d ln V was on average 1.0 eV from the measured one and its dE/dP 7 meV per GPa, though a soft crystal's error per GPa can be many times that."}, "notes": ["The remaining notes are on the crystal's structure and ground state.", "A real form can lie above another if it is made at high pressure or temperature. DFT can also misrank two forms, as r²SCAN puts rutile above anatase, and hcp Co above bcc.", "r²SCAN puts Cu's and Ag's filled d levels too high, so such a compound's gap is typically 0.6 to 1.1 eV too narrow, and can close."], "caution": "Some of these results are doubtful; see the notes after them.", "values": {"gap_slope_with_pressure_meV_per_GPa": null, "gap_slope_with_log_volume_eV": null, "least_direct_gap_slope_with_log_volume_eV": null, "hydrostatic_bulk_modulus_GPa": 70.1}, "structure": {"cell": {"a": 6.618, "b": 7.311, "c": 6.929, "beta": 98.05}, "sites": [["La", "4e", 0.1898, 0.0534, 0.301], ["Cu", "4e", 0.4258, 0.6608, 0.4496], ["S", "4e", 0.092, 0.7261, 0.4984], ["S", "4e", 0.4156, 0.1173, 0.725]], "relaxed_in": "r²SCAN", "starting_structure": "a measured one from the Crystallography Open Database"}, "ground_state": {"method": "r²SCAN", "program": "dft", "energy_above_hull_meV_per_atom": 12, "band_gap_eV": 1.53, "magnetic_order": "none"}, "notes_on_the_results": {"notes": ["With 2% less and more volume (steps of 0.02 in ln V), and the shape and atoms relaxed, the pressure changes by +1.53 and −1.28 GPa, which is a bulk modulus of 70.1 GPa. Each 1% of volume changes a by 0.39%, b by 0.24% and c by 0.37%, and the angles too.", "The r²SCAN gap changes by +21 meV when squeezed and by −36 meV when stretched. Those make no single slope. The squeezed side alone gives a dE/d ln V of −1.05 eV and the stretched side −1.79, and neither counts as a result.", "The least direct gap changes by +21 meV when squeezed and by −36 meV when stretched. Those make no single slope. The squeezed side alone gives a dE/d ln V of −1.05 eV and the stretched side −1.79, and neither counts as a result.", "The remaining notes are on the crystal's structure and ground state.", "The crystal lies 12 meV per atom above another structure of this formula, one from our own calculations in space group Pnma."]}, "run_times": {"this_property": ["r²SCAN relaxation in a fixed cell, 9 runs (16 atoms, 126 k-points): from 14 s (1 step) to 30 s (5 steps) on 16 vCPUs (AMD EPYC), summing to 3.8 min.", "r²SCAN single point with band energies, 3 runs (16 atoms, 36 k-points, bands at 49 k-points): 8 s each on 16 vCPUs (AMD EPYC), summing to 24 s.", "Together these used 67 vCPU-minutes."]}}